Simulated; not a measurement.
{"formula": "GaAs", "space_group": "F-43m", "property": "vacancy", "of": {"defect": "As vacancy", "charge": 0}, "method": {"name": "r²SCAN supercell, relaxed in a fixed cell", "program": "dft", "known_error": "In 25 pure metals the vacancy's energy was 0.3 eV from the measured one on average and up to 1.1 eV off, and five vacancies other than O's in compounds with a gap were 0.2 to 1.1 eV too low; no alloy or metallic compound was checked, and of magnetic compounds only two oxides, whose O vacancies were 0.3 and 0.9 eV too high."}, "notes": ["It is in a supercell of 64 atoms that repeats every 11.3 Å.", "In the compound the chemical potential of As is at most its element's, and wherever it is lower, the vacancy costs less by as much.", "Only the neutral defect was calculated, though in a crystal with a gap a charged one may cost less."], "caution": "Some of these results are doubtful; see the notes after them.", "values": {"formation_energy_with_its_atom_put_in_its_element_eV": 3.91, "the_same_with_no_atom_moved_eV": 4.15, "element_as": "black As (space group Cmce, not its usual form)", "change_of_net_moment_muB": null}, "structure": {"cell": {"a": 5.666}, "sites": [["Ga", "4a", 0, 0, 0], ["As", "4c", 0.25, 0.25, 0.25]], "relaxed_in": "r²SCAN", "starting_structure": "a measured one from the Crystallography Open Database"}, "ground_state": {"method": "r²SCAN", "program": "dft", "energy_above_hull_meV_per_atom": 0, "magnetic_order": "none"}, "notes_on_the_results": {"notes": ["Relaxing moves the nearest atoms: 4 Ga by 0.22 Å inwards on average.", "The crystal's gap in r²SCAN is 0.96 eV, and the vacancy leaves 1.0 electrons in it, about 0.6 eV above the valence band (from 0.4 to 1.2 eV in this cell). Its empty levels lie down to about 0.1 eV under the conduction band.", "A learned potential (PET-OMat) gave DFT its first guess. It also pushed the atoms around this vacancy to look for other minima, and the lowest that it reached in that way led DFT to the same energy as another starting structure.", "The net moment changed by 0.68 μB, which can't be trusted, since so small a cell shares the vacancy's electrons or holes between the two spins.", "The remaining notes are on the crystal's structure and ground state.", "At its size, the gap in r²SCAN is typically 20 to 40% too narrow, by our tests, and can be under half the real one."]}, "run_times": {"this_property": ["The learned potential PET-OMat, relaxations of a supercell with a vacancy (63 atoms, 1 defect position): 28 s on 16 vCPUs (AMD EPYC).", "r²SCAN relaxation in a fixed cell, 5 runs (2×2×2 k-mesh): from 2.2 min to 3.8 min (both of those: 63 atoms, spin-polarised, 2 steps) on 16 vCPUs, summing to 14 min.", "r²SCAN single point, 7 runs (63 atoms, spin-polarised): from 81 s (2×2×2 k-mesh) to 5.0 min (32 k-points) on 16 vCPUs, summing to 17 min.", "r²SCAN single point, 2 runs (2 atoms): 1 s (256 k-points) and 2 s (1,024 k-points) on 4 vCPUs (Intel Xeon).", "Together these used 8.5 vCPU-hours.", "Its runs, timed or not, include those on the perfect crystal, but not any shared ones behind its element's energy."]}}